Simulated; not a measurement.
{"formula": "Ca2AlGeAs", "space_group": "P2_1/m", "property": "orbital make-up of the electronic states", "method": {"name": "r²SCAN, with Löwdin's projections of the states", "program": "our DFT code", "known_error": "In our tests on 61 crystals, our DFT code and VASP agreed within 0.05 eV on a centre and 1 point on a share nine times in ten, but another choice of orbitals often changes a share by 10 to 60% of itself, and typically moves a centre by 0.1 eV, or by 0.3 for an early metal's d and 0.7 for a metal's p."}, "notes": ["Our DFT code projects the states on free atoms' orbitals, made orthogonal by Löwdin's method, and our own script averages over energy, so counts and shares are approximate.", "A shell's centre is the mean energy of the middle 80% of its filled states, over all its element's atoms, and its marks are the means around their 10% and 90% points. Its count includes its share of the bonds, so a formally empty shell has one too.", "Energies are from the valence-band top, and states are counted down to −17 eV. A shell may have gaps between its marks, so its centre is a mean and needn't be a level. Weight in a distant band can pull a mark far out, and the centre too.", "The shares of the highest filled and the lowest empty state are means over any states that are degenerate with them. Those within 0.3 eV can differ, since a flatter band nearby can outweigh that state.", "The rest of the states lies in shells that aren't named, such as most elements' outer s, or in no orbital, as between the atoms. Most metals' empty p shells aren't projected on, so their neighbours' counts and shares take in part of that weight.", "The empty d shell of Ca is projected on for the shares, and not for the counts.", "The d shell of Ca is wide enough to take in part of the neighbours' states, so its weight in the filled states can be too high."], "caution": "The crystal's structure or ground state is in some doubt; see the notes after the results.", "values": {"filled_shells": {"Al 3p": {"electrons_per_atom": 2.1, "centre_eV": null, "lower_mark_eV": null, "upper_mark_eV": -1.5}, "Ge 4s": {"electrons_per_atom": 1.4, "centre_eV": -8.14, "lower_mark_eV": -10.0, "upper_mark_eV": -3.7}, "Ge 4p": {"electrons_per_atom": 3.7, "centre_eV": -2.21, "lower_mark_eV": -5.0, "upper_mark_eV": -0.7}, "As 4s": {"electrons_per_atom": 1.7, "centre_eV": -10.42, "lower_mark_eV": -10.8, "upper_mark_eV": -7.5}, "As 4p": {"electrons_per_atom": 4.7, "centre_eV": -2.1, "lower_mark_eV": -3.8, "upper_mark_eV": -0.9}}, "shares_within_0.3_eV_of_the_valence_band_top_percent": {"Ge 4p": 58, "As 4p": 26, "Ca 3d": 9, "Al 3p": 4, "the rest": 3}, "shares_within_0.3_eV_of_the_conduction_band_bottom_percent": {"Ca 3d": 35, "Al 3p": 20, "Ge 4p": 7, "Ge 4s": 5, "As 4p": 4, "the rest": 29}, "shares_of_the_highest_filled_state_percent": {"Ge 4p": 60, "As 4p": 26, "Ca 3d": 7, "Al 3p": 4, "the rest": 2}, "shares_of_the_lowest_empty_state_percent": {"Ca 3d": 44, "Al 3p": 16, "Ge 4p": 6, "As 4p": 5, "Ge 4s": 3, "the rest": 27}}, "structure": {"cell": {"a": 6.608, "b": 4.267, "c": 8.733, "beta": 93.57}, "sites": [["Ca", "2e", 0.1469, 0.25, 0.352], ["Ca", "2e", 0.2471, 0.25, 0.9099], ["Al", "2e", 0.5165, 0.25, 0.6288], ["Ge", "2e", 0.7021, 0.25, 0.3779], ["As", "2e", 0.761, 0.25, 0.8629]], "relaxed_in": "r²SCAN", "starting_structure": "a calculated one from the Alexandria database"}, "ground_state": {"method": "r²SCAN", "program": "our DFT code", "energy_above_hull_meV_per_atom": 32, "magnetic_order": "none"}, "notes_on_the_results": {"notes": ["Part of Al 3p lies far down, among the s bands, which pull its lower mark down to −9.8 eV, and can pull its centre too, which comes out at −4.61 eV, so neither is given as a value.", "The remaining notes are on the crystal's structure and ground state.", "In r²SCAN, a gap as narrow as this crystal's is often half the real one, or less."]}, "run_times": {"this_property": ["Our DFT code, r²SCAN single point with density of states, 2 runs (10 atoms, 140 k-points, 819-point k-mesh for the density of states): 14 to 21 s each on 16 vCPUs (AMD EPYC).", "Of these, the runs added for the analysis of the shells (methods run: r²SCAN) used 5.6 vCPU-minutes.", "Of these, the runs added for the analysis of the band edges (methods run: r²SCAN) used 3.7 vCPU-minutes.", "A calculation may also rest on runs that weren't added for it."]}}